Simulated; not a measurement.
{"formula": "SrPt2Al3", "space_group": "C2/m", "property": "orbital make-up of the electronic states", "method": {"name": "r²SCAN, with Löwdin's projections of the states", "program": "our DFT code", "known_error": "In our tests on 61 crystals, our DFT code and VASP agreed within 0.05 eV on a centre and 1 point on a share nine times in ten, but another choice of orbitals often changes a share by 10 to 60% of itself, and typically moves a centre by 0.1 eV, or by 0.3 for an early metal's d and 0.7 for a metal's p."}, "notes": ["Our DFT code projects the states on free atoms' orbitals, made orthogonal by Löwdin's method, and our own script averages over energy, so counts and shares are approximate.", "A shell's centre is the mean energy of the middle 80% of its filled states, over all its element's atoms, and its marks are the means around their 10% and 90% points. Its count includes its share of the bonds, so a formally empty shell has one too.", "Energies are from the Fermi level, and states are counted down to −12 eV, or −17 for Al 3p. A shell may have gaps between its marks, so its centre is a mean and needn't be a level. Weight in a distant band can pull a mark far out, and the centre too.", "Densities of states are of both spins, and are converged to about 5%, except beside narrow peaks and in dips. Those at the Fermi level are averaged over about 0.1 eV, so beside a steep edge they take in its tail.", "The rest of the states lies in shells that aren't named, such as most elements' outer s, or in no orbital, as between the atoms. Most metals' empty p shells aren't projected on, so their neighbours' counts and shares take in part of that weight.", "The empty d shell of Sr is projected on for the shares, and not for the counts.", "The d shell of Sr is wide enough to take in part of the neighbours' states, so its weight at the Fermi level can be too high.", "These states are calculated without spin–orbit coupling, which would split Pt 5d."], "structure": {"cell": {"a": 14.794, "b": 4.249, "c": 8.272, "beta": 112.18}, "sites": [["Sr", "4i", 0.1501, 0, 0.0793], ["Pt", "4i", 0.166, 0, 0.6244], ["Pt", "4i", 0.4844, 0, 0.8245], ["Al", "4i", 0.0192, 0, 0.3451], ["Al", "4i", 0.3225, 0, 0.5617], ["Al", "4i", 0.3871, 0, 0.288]], "relaxed_in": "r²SCAN", "starting_structure": "a calculated one from the Alexandria database"}, "values": {"filled_shells": {"Pt 5d": {"electrons_per_atom": 9.1, "centre_eV": -4.05, "lower_mark_eV": -5.5, "upper_mark_eV": -2.5}, "Al 3p": {"electrons_per_atom": 2.2, "centre_eV": -3.67, "lower_mark_eV": -7.6, "upper_mark_eV": -0.5}}, "states_at_the_fermi_level_per_eV_per_atom": 0.42, "mean_states_per_eV_per_atom_in_ranges_from_the_fermi_level": {"−1.5 to 0 eV": 0.4, "−0.3 to 0 eV": 0.35, "0 to 0.3 eV": 0.42, "0 to 1.5 eV": 0.39}, "shares_at_the_fermi_level_percent": {"Al 3p": 46, "Sr 4d": 20, "Pt 5d": 15, "the rest": 19}, "states_at_the_fermi_level_per_eV_per_atom_of_its_element": {"Sr 4d": 0.5, "Pt 5d": 0.19, "Al 3p": 0.39}}, "ground_state": {"method": "r²SCAN", "program": "our DFT code", "energy_above_hull_meV_per_atom": 51, "magnetic_order": "none"}, "notes_on_the_results": {"notes": ["Within 1.5 eV of the Fermi level the density of states, per eV and atom and averaged over about 0.1 eV, is highest (0.51) at −0.80 eV. Within 1.5 eV of the Fermi level it is lowest (0.30) at +1.45 eV.", "The remaining notes are on the crystal's structure and ground state.", "Another structure of this formula, one from Alexandria in space group C2/m too but with its atoms arranged differently, lies 8 meV per atom below the crystal."]}, "run_times": {"this_property": ["Our DFT code, r²SCAN single point with density of states, 2 runs (12 atoms, 405 k-points, 2,304-point k-mesh for the density of states): 48 s to 2.1 min each on 16 vCPUs.", "Of these, the runs added for the analysis of the shells (methods run: r²SCAN) used 13 vCPU-minutes.", "Of these, the runs added for the analysis of the Fermi level (methods run: r²SCAN) used 34 vCPU-minutes.", "A calculation may also rest on runs that weren't added for it."]}}